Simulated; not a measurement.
{"formula": "Bi6HfO8(PO4)2", "space_group": "C2", "property": "point defect", "of": {"defect": "Hf on Bi's site", "site": ["Bi", "4c", 0.1654, 0.4974, 0.6786]}, "method": {"name": "r²SCAN supercell at one k-point, searched from several starting structures in PBEsol, relaxed in VASP, given its energies by single points in our DFT code, corrected for its size, and set against HSE06's band edges", "program": "VASP 6.6.1 for the supercells' structures, with our DFT code for their energies, our DFT code for the band edges and the permittivity, and pydefect 0.10.1 for the correction", "known_error": "This sort of defect wasn't checked systematically, but donors' levels deeper than 0.1 eV were 0.4 eV from measured ones on average, and anion vacancies' 0.6 eV; formation energies were 0.5 eV off for Schottky and Frenkel pairs, nearly all in halides, and a like calculation of neutral oxygen vacancies was 0.8 eV off. All those tests but the oxygen vacancies' had VASP's energies for the supercells, and not our DFT code's. The cells weren't relaxed again in our DFT code, which would usually change the energies only slightly. A capture's relaxation and emission peak are more sensitive to that."}, "notes": ["Only the nearest neighbours are listed, so longer bonds may be left out. In such a compound of Bi, HSE06's gap may be too wide as well as too narrow, and the levels' depths err with it. The edges' error also passes into the formation energies of charged states, and of those with a shallow or localised carrier.", "The remaining notes are on the crystal's structure and ground state.", "With spin–orbit coupling a gap in r²SCAN is usually too narrow, so it needn't be nearer the real one than the gap without."], "caution": "Some of these results are doubtful; see the notes after them.", "values": {"host_band_gap_eV": 4.11, "stable_charges": [1, 0], "further_charges_may_be_stable": true, "transition_levels": [{"charges": "+1/0", "above_valence_band_eV": 3.75, "below_conduction_band_eV": 0.37, "kind": "electron localised at the defect"}], "formation_energy_with_fermi_level_at_valence_band_top_eV": {"+1": -1.4, "0": 2.35, "-1": 6.51}, "formation_energy_with_fermi_level_in_mid_gap_eV": 0.66, "growth_for_these_energies": {"favours_the_defect": "most", "chemical_potentials_from_elements_at_0_K_eV": {"Hf": -6.91, "Bi": 0.0}, "in_equilibrium_with": ["elemental Bi", "solid HfO₂ from the Materials Project", "solid BiPO₄ from the Materials Project"]}, "opposite_growth": {"chemical_potentials_from_elements_at_0_K_eV": {"Hf": -9.55, "Bi": -1.61}, "in_equilibrium_with": ["O₂ gas at 1000 K and 1 bar", "solid Bi₃O₃(PO₄) (structure by analogy)", "solid Bi₁₅O₂₁(PO₄) from the Materials Project"], "adds_to_formation_energy_eV": 1.03}, "unpaired_electrons": {"+1": 0, "0": 1}, "capture_of_a_carrier": {"charge_before": 0, "captures": "hole", "zero_phonon_line_eV": 3.75, "relaxation_energy_eV": 1.46, "mean_phonon_energy_meV": 36, "huang_rhys_factor": 40.4, "classical_barrier_to_nonradiative_capture_eV": 0.89, "emission_peak_if_radiative_eV": 2.28, "emission_width_at_300_K_eV": 0.7}}, "structure": {"cell": {"a": 15.581, "b": 5.458, "c": 11.429, "beta": 132.78}, "sites": [["Bi", "4c", 0.0089, 0, 0.3503], ["Bi", "4c", 0.1654, 0.4974, 0.6786], ["Bi", "4c", 0.1799, 0.5556, 0.0174], ["Hf", "2a", 0, 0.9827, 0], ["P", "4c", 0.1326, 0.4794, 0.2774], ["O", "2b", 0, 0.2493, 0.5], ["O", "2b", 0, 0.7638, 0.5], ["O", "4c", 0.0507, 0.6972, 0.166], ["O", "4c", 0.0683, 0.2427, 0.172], ["O", "4c", 0.1383, 0.4644, 0.4144], ["O", "4c", 0.1465, 0.7367, 0.8189], ["O", "4c", 0.1474, 0.2304, 0.8142], ["O", "4c", 0.1529, 0.9294, 0.058], ["O", "4c", 0.2486, 0.5017, 0.318]], "relaxed_in": "r²SCAN", "starting_structure": "a guess, made by putting other elements into another crystal's structure, and relaxing or resizing it with learned potentials"}, "ground_state": {"method": "r²SCAN", "program": "our DFT code", "energy_above_hull_meV_per_atom": 0, "magnetic_order": "none"}, "notes_on_the_results": {"notes": ["Charges from +1 to −1 were calculated, in a supercell of 75 atoms whose images lie 11.3 Å apart. There, at one mean-value k-point, away from Γ, VASP relaxed 13 defect structures with PBEsol, and then, with r²SCAN, the best at each charge that the defect held. A relaxation stops, often at its first step in the second functional, once it is predicted to gain under 4 meV more in the first or 8 meV in the second, and that gain is counted. One that runs out of steps may have up to 50 meV left. The size correction (after Kumagai and Oba) uses a static permittivity of 19 to 47 by axis. Of three sites it is on the one that is lowest at a charge of +1, by 0.19 and 1.03 eV in PBEsol. Its other charges were started only there, and on another site its levels may differ.", "Aligned by the mean electrostatic potential, HSE06's valence-band top lies 0.53 eV below r²SCAN's, and its conduction-band bottom 0.22 eV above r²SCAN's, whose gap is 3.36 eV with the supercell's settings. These values leave out spin–orbit coupling, which narrows the ground state's gap by 0.35 eV. Unless it is said below, a deep level stays put while those edges move, so its depth changes by that edge's shift.", "The formation energies and levels are from single points in our DFT code with r²SCAN, at the same k-point, on the structures that VASP relaxed: the perfect cell's and the defect's at charges of +1 and −1, and also as the trapped electron distorts it. The elements' energies are our DFT code's too, as the chemical potentials are. The structures, the spins, the orbitals that decide which states count and the relaxation that follows a capture are VASP's. So are r²SCAN's own gap and band edges above, and the energy by which the perfect crystal traps a carrier, which therefore compares only roughly with the energies here.", "At the level (+1/0) the electron is localised on a single Bi (one with 4 O neighbours). Its energy is taken from the orbital that it fills, in the distorted cell with that orbital empty, since r²SCAN would spread it out, and moves with the conduction-band bottom from r²SCAN to HSE06. It isn't known whether the defect can turn negative, since no starting structure put a second electron into the first one's distortion.", "At a charge of +1, it has 6 O at 2.01 to 2.30 Å, where Bi had 5 O at 2.24 to 2.40 Å, and lies 0.3 Å off the site, and one O atom has moved 0.8 Å towards the defect's site. At a charge of 0 the defect has the localised electron. 62% of its orbital is on one Bi, with 7% on one O nearby. The Bi's 4 bonds to O, of 2.19 to 2.31 Å, lengthen by between 0.03 and 0.51 Å. The Bi moves 0.32 Å relative to those neighbours.", "At a charge of −1 it or the atoms near it can rearrange, but the best such structure that was found misses being stable by 0.05 eV where it comes nearest: it has 6 O at 1.98 to 2.36 Å, where Bi had 5 O at 2.24 to 2.40 Å, and 2 O atoms have moved 0.8 Å towards the defect's site.", "At a charge of 0 the defect can capture a hole from the valence-band top, which frees 3.75 eV. The atoms then move, by 6.7 amu^½ Å in mass-weighted distance, and give 1.46 eV to phonons, so the emission peaks at 2.28 eV. Of that relaxation, 0.32 eV is the correction for the cell's size, mostly for the ions' polarisation beyond it. The motion and its forces are only those within the cell. By the forces that set off that motion, the phonons' mean energy is 36 meV, and so the Huang–Rhys factor is 40. That makes the band 0.54 eV wide at half its height in the cold, and 0.70 eV at 300 K. The two states' parabolas cross 0.89 eV up, which is the classical barrier to capture without light. Any error in HSE06's gap passes into these energies. Stiff modes rule the phonons' mean energy, so the Huang–Rhys factor is a lower bound. This isn't the light of a transition within Hf's own d or f shells, which wasn't calculated. The hole is taken from its band's edge, though by this method it first traps itself in this crystal, by 0.53 eV, which would lower the zero-phonon line by as much. In our tests in GaN, this method's emission peaks were 0.15 to 0.9 eV too low.", "Where Hf has a partly filled d or f shell, its levels are less sure, since r²SCAN misplaces such a shell. At a charge of −1 the extra electrons spread widely from each of the search's usual starting structures that settled in PBEsol, whose conduction band lies too low. So four distorted starting structures were relaxed again at a k-point where that band lies 0.42 eV higher. The lowest structure that kept those electrons localised was relaxed in r²SCAN at the usual k-point, and kept them there too.", "O₂ is taken as no richer than at 1000 K and 1 bar, and all else is at 0 K. With the Fermi level less than 1.40 eV above the valence-band top its energy is below zero, so it would form until it had pushed the Fermi level back.", "The remaining notes are on the crystal's structure and ground state.", "Without spin–orbit coupling, a wide gap in r²SCAN of an oxide of Bi is typically within about 10% of the measured edge of absorption."]}, "run_times": {"this_property": ["Our DFT code, r²SCAN single point, 5 runs: from 18 s (25 atoms, 24 k-points) to 58 s (75 atoms, 1 k-point) on 4 vCPUs, summing to 2.6 min.", "Our DFT code, HSE06 single point with band energies (25 atoms, 24 k-points, bands at 1 k-point): 2.7 min on 16 vCPUs (AMD EPYC).", "Our DFT code, r²SCAN single point with band energies (25 atoms, 72 k-points, bands at 4 k-points): 15 s on 16 vCPUs (AMD EPYC).", "Our DFT code, r²SCAN DFPT Γ-point phonons, permittivity and Born charges with their ground state (25 atoms, 24 k-points, further k-points of its own for the field's response): 1.8 min on 16 vCPUs (AMD EPYC).", "Our DFT code, r²SCAN DFPT Γ-point phonons with their ground state (25 atoms, 120 k-points): 4.3 min on 16 vCPUs (AMD EPYC).", "pydefect, finite-size charge corrections, 22 runs: 2 to 3 s each on 4 vCPUs, summing to 51 s.", "Our DFT code, r²SCAN single point with band energies (25 atoms, 72 k-points, bands at 13 k-points): 2.0 min on 4 vCPUs (Intel Xeon).", "Its runs, timed or not, include those on the perfect crystal, and any on an element, but not those behind its hull of competing phases."]}}